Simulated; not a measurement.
{"formula": "C12H24MnN10O10", "space_group": "P-1", "property": "electric field gradients and quadrupole couplings", "method": {"name": "r²SCAN+rVV10", "program": "dft", "known_error": "In our tests on 74 crystals, none a known magnet or with a U, 83 quadrupole couplings lay typically 10% from the measured ones, but small ones can be far off, and in four salts with nearly degenerate d orbitals Fe's Mössbauer splittings were mostly 1.6 to 3 times too large."}, "notes": ["The gradients are for atoms at rest. Vzz is the tensor's principal value of largest size. A coupling is the size of eQVzz/h, for the isotope's tabulated quadrupole moment Q (Stone, IAEA, INDC(NDS)-0833, 2021). A site's number counts its element's sites in the structure's order.", "The gradients are those of the magnetic state, whose order, uneven filling of the orbitals or slight distortion can give a site a gradient or an asymmetry that the structure's symmetry forbids. Where it makes a site's atoms differ, the largest is given. An NQR line leaves out the hyperfine field of that order, which would split it.", "Our tests had no ²H, and no ¹⁴N in a molecule. Where water or a CH₃, NH₃ or NH₄ group turns, a measured coupling is an average, and can be far smaller.", "The remaining notes are on the crystal's structure and ground state.", "Without a U, the gap in r²SCAN+rVV10 of a compound with moments on an open d shell can be several times too narrow.", "r²SCAN+rVV10 can choose the wrong magnetic order, or give one to a crystal that really has none."], "caution": "Some of these results are doubtful; see the notes after them.", "structure": {"cell": {"a": 7.588, "b": 7.551, "c": 9.66, "alpha": 77.11, "beta": 82.38, "gamma": 66.09}, "sites": [["Mn", "1a", 0, 0, 0], ["C", "2i", 0.1194, 0.5201, 0.7584], ["C", "2i", 0.2135, 0.5237, 0.5063], ["C", "2i", 0.2849, 0.0068, 0.3707], ["C", "2i", 0.355, 0.4279, 0.406], ["C", "2i", 0.4171, 0.2587, 0.6905], ["C", "2i", 0.4863, 0.7426, 0.5517], ["O", "2i", 0.0708, 0.0835, 0.7735], ["O", "2i", 0.0674, 0.675, 0.4792], ["O", "2i", 0.2152, 0.7072, 0.011], ["O", "2i", 0.2225, 0.095, 0.0437], ["O", "2i", 0.4464, 0.1871, 0.8174], ["N", "2i", 0.2563, 0.4294, 0.6475], ["N", "2i", 0.3686, 0.4718, 0.2621], ["N", "2i", 0.3796, 0.8006, 0.667], ["N", "2i", 0.4555, 0.8288, 0.4123], ["N", "2i", 0.4732, 0.6658, 0.7786], ["H", "2i", 0.0016, 0.1857, 0.6953], ["H", "2i", -0.0043, 0.4783, 0.7708], ["H", "2i", 0.0708, 0.6792, 0.727], ["H", "2i", 0.1799, 0.9851, 0.7273], ["H", "2i", 0.1796, 0.9711, 0.3284], ["H", "2i", 0.1913, 0.4726, 0.8578], ["H", "2i", 0.221, 0.0716, 0.464], ["H", "2i", 0.2662, 0.6311, 0.1044], ["H", "2i", 0.2826, 0.1453, 0.9567], ["H", "2i", 0.3244, 0.6816, 0.9399], ["H", "2i", 0.3311, 0.9925, 0.096], ["H", "2i", 0.3262, 0.1104, 0.2898]], "relaxed_in": "r²SCAN+rVV10", "starting_structure": "a measured one from the Crystallography Open Database"}, "values": {"sites": {"Mn": {"Vzz_1e21_V_per_m2": 2.54, "asymmetry": 0.88, "Vzz_axis": "at 82° to its shortest bond (to O)", "isotope": "55Mn", "quadrupole_coupling_size_MHz": 20.2, "highest_NQR_line_MHz": 5.46}, "C1": {"Vzz_1e21_V_per_m2": 4.17, "asymmetry": 0.14}, "C2": {"Vzz_1e21_V_per_m2": 2.82, "asymmetry": 0.94}, "C3": {"Vzz_1e21_V_per_m2": 4.11, "asymmetry": 0.09}, "C4": {"Vzz_1e21_V_per_m2": 0.84, "asymmetry": 0.96}, "C5": {"Vzz_1e21_V_per_m2": 1.72, "asymmetry": 0.82}, "C6": {"Vzz_1e21_V_per_m2": -1.97, "asymmetry": 0.18}, "O1": {"Vzz_1e21_V_per_m2": -13.5, "asymmetry": 0.69, "isotope": "17O", "quadrupole_coupling_size_MHz": 8.37, "highest_NQR_line_MHz": 2.33}, "O2": {"Vzz_1e21_V_per_m2": -13.7, "asymmetry": 0.43, "isotope": "17O", "quadrupole_coupling_size_MHz": 8.5, "highest_NQR_line_MHz": 2.46}, "O3": {"Vzz_1e21_V_per_m2": -13.0, "asymmetry": 0.71, "isotope": "17O", "quadrupole_coupling_size_MHz": 8.05, "highest_NQR_line_MHz": 2.23}, "O4": {"Vzz_1e21_V_per_m2": -13.6, "asymmetry": 0.75, "isotope": "17O", "quadrupole_coupling_size_MHz": 8.39, "highest_NQR_line_MHz": 2.31}, "O5": {"Vzz_1e21_V_per_m2": -12.7, "asymmetry": 0.76, "isotope": "17O", "quadrupole_coupling_size_MHz": 7.87, "highest_NQR_line_MHz": 2.16}, "N1": {"Vzz_1e21_V_per_m2": -7.24, "asymmetry": 0.21, "isotope": "14N", "quadrupole_coupling_size_MHz": 3.58, "highest_NQR_line_MHz": 2.87}, "N2": {"Vzz_1e21_V_per_m2": -8.0, "asymmetry": 0.42, "isotope": "14N", "quadrupole_coupling_size_MHz": 3.96, "highest_NQR_line_MHz": 3.38}, "N3": {"Vzz_1e21_V_per_m2": -6.82, "asymmetry": 0.95, "isotope": "14N", "quadrupole_coupling_size_MHz": 3.37, "highest_NQR_line_MHz": 3.33}, "N4": {"Vzz_1e21_V_per_m2": -8.11, "asymmetry": 0.09, "isotope": "14N", "quadrupole_coupling_size_MHz": 4.01, "highest_NQR_line_MHz": 3.1}, "N5": {"Vzz_1e21_V_per_m2": -8.17, "asymmetry": 0.74, "isotope": "14N", "quadrupole_coupling_size_MHz": 4.04, "highest_NQR_line_MHz": 3.78}, "H1": {"Vzz_1e21_V_per_m2": 3.47, "asymmetry": 0.12, "isotope": "2H", "quadrupole_coupling_size_MHz": 0.24, "highest_NQR_line_MHz": 0.187}, "H2": {"Vzz_1e21_V_per_m2": 2.76, "asymmetry": 0.08, "isotope": "2H", "quadrupole_coupling_size_MHz": 0.19, "highest_NQR_line_MHz": 0.147}, "H3": {"Vzz_1e21_V_per_m2": 2.81, "asymmetry": 0.08, "isotope": "2H", "quadrupole_coupling_size_MHz": 0.194, "highest_NQR_line_MHz": 0.149}, "H4": {"Vzz_1e21_V_per_m2": 2.85, "asymmetry": 0.18, "isotope": "2H", "quadrupole_coupling_size_MHz": 0.197, "highest_NQR_line_MHz": 0.157}, "H5": {"Vzz_1e21_V_per_m2": 2.71, "asymmetry": 0.08, "isotope": "2H", "quadrupole_coupling_size_MHz": 0.187, "highest_NQR_line_MHz": 0.144}, "H6": {"Vzz_1e21_V_per_m2": 2.79, "asymmetry": 0.06, "isotope": "2H", "quadrupole_coupling_size_MHz": 0.193, "highest_NQR_line_MHz": 0.148}, "H7": {"Vzz_1e21_V_per_m2": 2.79, "asymmetry": 0.07, "isotope": "2H", "quadrupole_coupling_size_MHz": 0.193, "highest_NQR_line_MHz": 0.148}, "H8": {"Vzz_1e21_V_per_m2": 3.09, "asymmetry": 0.15, "isotope": "2H", "quadrupole_coupling_size_MHz": 0.213, "highest_NQR_line_MHz": 0.168}, "H9": {"Vzz_1e21_V_per_m2": 3.57, "asymmetry": 0.13, "isotope": "2H", "quadrupole_coupling_size_MHz": 0.247, "highest_NQR_line_MHz": 0.193}, "H10": {"Vzz_1e21_V_per_m2": 3.13, "asymmetry": 0.15, "isotope": "2H", "quadrupole_coupling_size_MHz": 0.216, "highest_NQR_line_MHz": 0.17}, "H11": {"Vzz_1e21_V_per_m2": 3.63, "asymmetry": 0.13, "isotope": "2H", "quadrupole_coupling_size_MHz": 0.251, "highest_NQR_line_MHz": 0.196}, "H12": {"Vzz_1e21_V_per_m2": 2.75, "asymmetry": 0.07, "isotope": "2H", "quadrupole_coupling_size_MHz": 0.19, "highest_NQR_line_MHz": 0.146}}}, "ground_state": {"method": "r²SCAN+rVV10", "program": "dft", "energy_above_hull_meV_per_atom": 164, "magnetic_order": "ferromagnetic", "kind_of_order_is_decided_in_this_method": false}, "notes_on_the_results": {"notes": ["By Löwdin's projections, Mn's d orbitals hold 5.21 electrons, and dxy + dx²−y² − (dxz + dyz)/2 − dz² is +0.02, with z along the axis of Vzz. These counts move charge from anions to cations, so they compare only between sites with like neighbours, and to about 0.03 electron. A positive imbalance makes Vzz more positive, but uneven p orbitals, which aren't counted, often outweigh it.", "Where the asymmetry is near 1, Vzz's sign and axis say little.", "The remaining notes are on the crystal's structure and ground state.", "Its volume ends 8% smaller and its cell's b ends 7% shorter than in the measured structure from which it began. The calculation leaves out thermal and zero-point expansion.", "The magnetic order is undecided, since the lowest states are too close to rank with confidence. The spins lie 7.6 Å or more apart and hardly couple, so they would be paramagnetic at all but the lowest temperatures."]}, "run_times": {"this_property": ["r²SCAN+rVV10 single point with electric field gradients (57 atoms, 90 k-points, spin-polarised): 69 s on 16 vCPUs (AMD EPYC).", "r²SCAN+rVV10 single point (57 atoms, 90 k-points, spin-polarised): 91 s on 16 vCPUs (AMD EPYC).", "Together these used 43 vCPU-minutes."]}}